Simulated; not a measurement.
{"formula": "C6H10O5", "space_group": "C2", "property": "band gap under pressure", "method": {"name": "r²SCAN+rVV10, from cells of slightly less and more volume with the shape and atoms relaxed, at 0 K", "program": "dft", "known_error": "In our tests of r²SCAN on nine mostly stiff crystals without moments, the gap's dE/d ln V was on average 1.0 eV from the measured one and its dE/dP 7 meV per GPa, though a soft crystal's error per GPa can be many times that."}, "notes": ["Its molecules, chains or layers are only weakly bound to one another, so the modulus, and any slope per GPa, is rough.", "The remaining notes are on the crystal's structure and ground state.", "In a crystal of molecules, the gap in r²SCAN+rVV10 was typically 35 to 45% narrower than by G₀W₀ in our tests."], "caution": "Some of these results are doubtful; see the notes after them.", "values": {"gap_slope_with_pressure_meV_per_GPa": -42.0, "gap_slope_with_log_volume_eV": 0.6, "least_direct_gap_slope_with_log_volume_eV": 0.6, "hydrostatic_bulk_modulus_GPa": 14.3}, "structure": {"cell": {"a": 18.369, "b": 5.727, "c": 6.3, "beta": 92.66}, "sites": [["C", "4c", 0.1117, 0, 0.1983], ["C", "4c", 0.1256, 0.6581, 0.6285], ["C", "4c", 0.1267, 0.6012, 0.3905], ["C", "4c", 0.1304, 0.4492, 0.7739], ["C", "4c", 0.1624, 0.8157, 0.2905], ["C", "4c", 0.1908, 0.8244, 0.6549], ["H", "4c", 0.0197, 0.643, 0.314], ["H", "4c", 0.057, 0.9208, 0.5805], ["H", "4c", 0.0541, 0.2461, 0.3326], ["H", "4c", 0.0825, 0.3387, 0.745], ["H", "4c", 0.0815, 0.9257, 0.0601], ["H", "4c", 0.1318, 0.5062, 0.939], ["H", "4c", 0.1446, 0.1451, 0.143], ["H", "4c", 0.164, 0.4548, 0.3737], ["H", "4c", 0.179, 0.3462, 0.7471], ["H", "4c", 0.1994, 0.7637, 0.1687], ["O", "4c", 0.0598, 0.5321, 0.292], ["O", "4c", 0.0624, 0.788, 0.68], ["O", "4c", 0.0632, 0.0779, 0.3538], ["O", "4c", 0.2075, 0.914, 0.4655], ["O", "4c", 0.2233, 0.8821, 0.8172]], "relaxed_in": "r²SCAN+rVV10", "starting_structure": "a measured one from the Crystallography Open Database"}, "ground_state": {"method": "r²SCAN+rVV10", "program": "dft", "energy_above_hull_meV_per_atom": 200, "band_gap_eV": 4.66, "magnetic_order": "none"}, "notes_on_the_results": {"notes": ["With 2% less and more volume (steps of 0.02 in ln V), and the shape and atoms relaxed, the pressure changes by +0.31 and −0.26 GPa, which is a bulk modulus of 14.3 GPa. Each 1% of volume changes a by 0.24%, b by 0.26% and c by 0.45%, and the angles too.", "The r²SCAN+rVV10 gap changes by −11 meV when squeezed and by +13 meV when stretched, so dE/d ln V is 0.60 eV and dE/dP is −42.0 meV per GPa.", "The gap stays direct, so the least direct gap has nearly the same slope.", "A slope of under 1 eV in the volume is within the method's error, so even its sign is unsure."]}, "run_times": {"this_property": ["r²SCAN+rVV10 relaxation in a fixed cell, 9 runs (42 atoms, 120 k-points): from 18 s (1 step) to 75 s (9 steps) on 16 vCPUs, summing to 7.0 min.", "r²SCAN+rVV10 single point with band energies, 3 runs (42 atoms, 32 k-points, bands at 48 k-points): 14 to 18 s each on 16 vCPUs (Intel Xeon), summing to 47 s.", "Together these used 2.1 vCPU-hours."]}}